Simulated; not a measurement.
{"formula": "BaPdCuAl5", "space_group": "Imm2", "property": "plasma frequency and Fermi velocity", "method": {"name": "r²SCAN", "program": "The DFT code and BoltzTraP2 26.3.1", "known_error": "In our tests on 28 metals, its plasma frequencies missed the measured ones by 13% in the median and were mostly too high, most of all in the magnets Fe and FeSn, at 1.7 and 2.6 times the measured."}, "notes": ["BoltzTraP2 interpolated the bands from 244 irreducible k-points. The sums over the Fermi surface are at 300 K, without spin–orbit coupling. The plasma frequency is Drude's, unscreened. All electrons are taken to have one mean free path λ, which isn't calculated. Correlations that make electrons heavier are left out."], "values": {"plasma_frequency_eV": 4.92, "rms_fermi_velocity_1e5_m_per_s": 7.92, "resistivity_times_mean_free_path_1e-16_ohm_m2": 17.2, "lowest_plasma_frequency_eV": 4.28, "highest_plasma_frequency_eV": 5.81, "resistivity_times_mean_free_path_along_best_axis_1e-16_ohm_m2": 12.6, "resistivity_times_mean_free_path_along_worst_axis_1e-16_ohm_m2": 21.9}, "structure": {"cell": {"a": 4.152, "b": 7.311, "c": 10.163}, "sites": [["Ba", "2a", 0, 0, 0], ["Pd", "2b", 0, 0.5, 0.2278], ["Cu", "2b", 0, 0.5, 0.7603], ["Al", "2b", 0, 0.5, 0.9918], ["Al", "4d", 0, 0.1842, 0.3383], ["Al", "4d", 0, 0.187, 0.6567]], "relaxed_in": "r²SCAN", "starting_structure": "a calculated one from the Open Quantum Materials Database"}, "ground_state": {"method": "r²SCAN", "program": "dft", "energy_above_hull_meV_per_atom": 0, "magnetic_order": "none"}, "notes_on_the_results": {"notes": ["The plasma frequency is 5.81 eV along a, 4.53 along c and 4.28 along b, with a root mean square of 4.92. On their own k-mesh, these sums have 0.28 states per eV and atom at the Fermi level.", "The resistivity times λ is 12.6 × 10⁻¹⁶ Ω m² along a, 20.3 along c and 21.9 along b, with a harmonic mean of 17.2."]}, "run_times": {"this_property": ["r²SCAN single point with band energies (8 atoms, 288 k-points, bands at 98 k-points): 23 s on 4 vCPUs (AMD EPYC).", "r²SCAN single point with band energies, 2 runs (8 atoms, 288 k-points): 9 s (bands at 244 k-points) and 15 s (bands at 320 k-points) on 16 vCPUs (AMD EPYC).", "BoltzTraP2, band interpolation and Boltzmann transport, 2 runs (8 atoms, 5 bands): 8 s (98 irreducible k-points) and 9 s (244 irreducible k-points) on 4 vCPUs (AMD EPYC).", "Together these used 9.1 vCPU-minutes."]}}